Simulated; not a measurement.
{"formula": "CaCrAs2O7", "space_group": "P2_1/c", "property": "band gap", "method": {"name": "HSE06, without phonons or spin–orbit coupling", "program": "dft", "known_error": "In our tests on 44 magnetic insulators of 3d metals, HSE06 missed the measured gap, mostly an edge of absorption, by 0.7 eV on average, and was usually too wide."}, "notes": ["Excitations within a partly filled d shell can absorb light far below this gap.", "Coordinates of k are in the reciprocal axes of the conventional cell.", "The remaining notes are on the crystal's structure and ground state.", "r²SCAN+U can choose the wrong magnetic order, or give one to a crystal that really has none."], "structure": {"cell": {"a": 7.405, "b": 9.036, "c": 9.456, "beta": 110.8}, "sites": [["Ca", "4e", 0.2453, 0.0647, 0.0809], ["Cr", "4e", 0.2863, 0.0552, 0.6743], ["As", "4e", 0.0731, 0.7379, 0.7592], ["As", "4e", 0.4686, 0.7078, 0.0377], ["O", "4e", 0.0559, 0.6361, 0.6079], ["O", "4e", 0.1321, 0.2336, 0.7031], ["O", "4e", 0.1512, 0.588, 0.269], ["O", "4e", 0.2435, 0.6443, 0.9135], ["O", "4e", 0.3693, 0.2028, 0.5487], ["O", "4e", 0.4681, 0.6193, 0.5961], ["O", "4e", 0.4968, 0.0824, 0.3246]], "relaxed_in": "r²SCAN+U (U = 1 eV on Cr)", "starting_structure": "a calculated one from the Materials Project"}, "values": {"band_gap_eV": 2.72, "gap_type": "indirect, but nearly direct", "valence_top_at": "zone-boundary point k = (0, 0, 0.5)", "conduction_bottom_at": "Γ", "least_direct_gap_eV": 2.73, "least_direct_gap_at": "Γ", "sizes_of_the_largest_moments_within_atomic_spheres_μB": {"Cr": 3.11}}, "ground_state": {"method": "r²SCAN+U", "program": "dft", "energy_above_hull_meV_per_atom": 113, "band_gap_eV": 1.56, "magnetic_order": "antiferromagnetic"}, "run_times": {"this_property": ["HSE06 single point with band energies (44 atoms, 20 k-points, bands at 6 k-points, spin-polarised): 2.1 min on 32 vCPUs (Intel Xeon)."]}}